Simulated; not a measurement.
{"title": "an adsorbed RuO₃ taking O from the terrace, and leaving as RuO₄, on Ru(10-10) with 1 O on the cell's terrace", "sort": "a metal adatom's uptake of a ligand, and its desorption", "process": "chemical etching, by neutral molecules or atoms in a vacuum, with no ions, light or solvent", "equation": "*RuO₃ + *O → RuO₄(g)", "notation": "A star marks an atom or group that is bound to the metal, and (g) one molecule in the gas. The adatom is written with every ligand that touches it, whether or not that also touches the terrace.", "surface": "Ru(10-10), with one Ru adatom as *RuO₃, and 1 further O on the terrace in each cell (1.1 per nm²). A learned potential relaxed 240 arrangements, and DFT 3 of the lowest that have just those ligands on the adatom, a further O near it and a whole terrace. The lowest that kept those ligands and the terrace in DFT is used, and another form may be lower.", "series": [{"series": "A metal's adatom takes a ligand from the terrace and desorbs (the element that it takes: O; the atoms of that element that it already has: 3; its other ligands, which are O atoms: 0; the atoms of that element on the cell's terrace: 1)", "what_changes": "the metal and its face", "here": "Ru on Ru(10-10)"}, {"series": "A metal's adatom takes a ligand from the terrace and desorbs (the metal and its face: Ru on Ru(10-10); the atoms of that element that it already has: 3; its other ligands, which are O atoms: 0; the atoms of that element on the cell's terrace: 1)", "what_changes": "the element that it takes", "here": "O"}, {"series": "A metal's adatom takes a ligand from the terrace and desorbs (the metal and its face: Ru on Ru(10-10); the element that it takes: O; its other ligands, which are O atoms: 0; the atoms of that element on the cell's terrace: 1)", "what_changes": "the atoms of that element that it already has", "here": 3}, {"series": "A metal's adatom takes a ligand from the terrace and desorbs (the metal and its face: Ru on Ru(10-10); the element that it takes: O; the atoms of that element that it already has: 3; its other ligands, which are O atoms: 0)", "what_changes": "the atoms of that element on the cell's terrace", "here": 1}], "method": {"slab": "The slab was cut from the bulk crystal, with 8 atomic layers. The lowest 4 are held at the bulk's places. For this record DFT relaxed all but the 32 held atoms of the slab's 69 (Ru₆₅O₄), in a periodic cell of 10.79 by 10.07 Å at 122° (0.92 nm²) that is 22.5 Å high.", "dft": "Plane-wave PAW DFT, with a cutoff of 540 eV (around which the plane waves fade out), a 3×3 mesh of k-points centred on Γ, Gaussian smearing of 0.2 eV and a dipole correction. Each gas is one molecule in a box, at the same cutoff. Structures were converged on r²SCAN+rVV10's own forces, to 0.03 eV/Å unless a doubt says otherwise, by our optimiser, in which a learned potential only chooses the next point. Each energy is then a single point with a search for lower electronic states, magnetic ones included.", "search": "Paths were searched with the potential PET-MAD (PET-MAD-S 1.6, learned from r²SCAN without spin), with D3(BJ) added. From 2 choices of reacting atoms it relaxed 95 poses with the bonds half made, tried to climb from 4 of them to saddles, and drove the bonds from 26 other starts, and found 4 paths, repeats included. The choices were of these sorts: with O pulled along the terrace; with O pulled off the terrace. One of the lowest paths was then tried in DFT. Each saddle has a negative curvature in DFT, and was followed down on both sides. A lower path, or another reaction altogether, may exist. Beside those counts, a second search from 22 new starts, with another learned potential, offered DFT one further path. A further search with the first potential set a terrace's O down all around the group, and pulled it in from 5 places where it came to rest. The path that is given came from this last search, and the count of DFT's tries is of its paths alone. The path leaves out a move of over 1 Å on the terrace. So a learned potential tried 258 hops, turns and uptakes, in search of a whole route, with any minima that the terrace's symmetry or an exchange of like atoms relates taken as one. DFT sized 1 route, by a few steps of relaxation at new minima, and across the proposed modes of new saddles.", "zero_point_terms": "They are harmonic, from the vibrations of 10 atoms at and around the reacting bonds, with all the others held.", "warnings": "The optimiser's points go through the program's interface for dynamics, which can warn of a trajectory's energy whenever the search jumps to an unrelated structure. A real change of electronic state at a given structure shows against its single point, and is then listed as a doubt."}, "known_errors": ["This sort of step hasn't been checked against measurements. In a related check of 14 measured bonds of H, O, Cl and I atoms to metals, r²SCAN+rVV10 overbound by a mean 12% (28% in the four with a halogen), where RPBE erred by 5%.", "In 25 such steps whose site and path were searched again, from other seeds and harder, the barrier moved by a mean 0.09 eV (16%). It fell by 0.1 to 0.2 eV in four, and rose by 0.1 to 0.5 eV in six. ", "Energies are electronic ones, extrapolated to no smearing, with no zero-point, thermal or entropy terms and no spin–orbit coupling. They hold for this slab and coverage, and the slab's size wasn't varied for this case.", "The adatom stands for one that a step edge, an ion or earlier etching has supplied, and the cost of making it isn't included. Real metals often etch through a thicker reacted layer, or as dimers and trimers, which weren't calculated."], "doubts": ["Some of these results are doubtful; see the notes after them."], "reacting_bonds": {"mechanism_searched": "The adatom binds one more O, which may also stay bound to the terrace. The path ends at the adsorbed RuO₄, if that has a minimum, and the desorption is then given only as an energy.", "bonds_to_form": ["Ru65–O69"]}, "outcome": "One saddle was found on the path. The step's largest rise is from the surface before the step to the products apart. The barrier's saddle is that of the approach across the terrace, with the new bond's atoms still 3.1 Å apart. The barrier counts from before a move of 5.7 Å to the path's start, whose own saddle wasn't located. At the path's end the new ligand is on 2 terrace atoms. ", "values": [{"quantity": "barrier", "definition": "The energy of the saddle less that of the surface before the step. The path itself starts 0.35 eV above the latter, and no saddle between those two was converged.", "eV": {"r²SCAN+rVV10": 0.68, "rev-vdW-DF2": 0.66, "RPBE": 0.6}, "agreement": "The slab's 2 methods with dispersion span 0.02 eV, or 3% of r²SCAN+rVV10's value.", "zero_point_term_to_add_eV": {"r²SCAN+rVV10": -0.02}}, {"quantity": "reverse barrier", "definition": "The energy of the saddle less that of the path's end.", "eV": {"r²SCAN+rVV10": 0.6, "rev-vdW-DF2": 0.54, "RPBE": 0.49}, "agreement": "The slab's 2 methods with dispersion span 0.06 eV, or 10% of r²SCAN+rVV10's value.", "zero_point_term_to_add_eV": {"r²SCAN+rVV10": -0.02}}, {"quantity": "largest rise", "definition": "Each method's own largest rise from one state to a later one, between the reactants and the products, among the states that it calculated. In r²SCAN+rVV10 it's from the surface before the step to the products apart.", "eV": {"r²SCAN+rVV10": 7.84, "rev-vdW-DF2": 7.25, "RPBE": 5.29}, "agreement": "The slab's 2 methods with dispersion span 0.59 eV, or 8% of r²SCAN+rVV10's value.", "zero_point_term_to_add_eV": {"r²SCAN+rVV10": 0.03}}, {"quantity": "reaction energy", "definition": "The energy of the products apart less that of the surface before the step. It's negative where the step releases energy. The surface after was relaxed from this path's end, and may not be in its lowest form.", "eV": {"r²SCAN+rVV10": 7.84, "rev-vdW-DF2": 7.25, "RPBE": 5.29}, "zero_point_term_to_add_eV": {"r²SCAN+rVV10": 0.03}}, {"quantity": "reaction energy before anything leaves", "definition": "The energy of the path's end less that of the surface before the step. The path's end may not be the adsorbed product's lowest form.", "eV": {"r²SCAN+rVV10": 0.08, "rev-vdW-DF2": 0.12, "RPBE": 0.11}, "zero_point_term_to_add_eV": {"r²SCAN+rVV10": 0.01}}, {"quantity": "desorption energy of what leaves", "definition": "The energy of the products apart less that of the path's end. It includes the surface's relaxation afterwards, and no barrier to it was searched for. The path's end may not be the adsorbed product's lowest form.", "eV": {"r²SCAN+rVV10": 7.76, "rev-vdW-DF2": 7.13, "RPBE": 5.18}, "zero_point_term_to_add_eV": {"r²SCAN+rVV10": 0.02}}], "rate_constants": {"about": "log₁₀ of rates in s⁻¹ over one saddle at one site, by harmonic transition-state theory. Each takes its method's energies, and r²SCAN+rVV10's quantum vibrations of the atoms that the zero-point terms cover, with those under 50 cm⁻¹ raised to that. The spread is that of the methods with dispersion. It isn't the whole error, since tunnelling, other paths, anharmonic motion and the other atoms' entropy are left out. None is given where a barrier is too low for the theory, or from a molecule that the method binds by under 3kT. They haven't been checked against measurements, and aren't rates of growth or etching.", "tables": [{"of": "From the surface before the step over the saddle. The products lie above this saddle, so the whole step can be far slower.", "rates": [{"celsius": 25, "log10_per_second": {"r²SCAN+rVV10": 1.4, "rev-vdW-DF2": 1.7, "RPBE": 2.8}, "spread_in_decades": 0.3}, {"celsius": 250, "log10_per_second": {"r²SCAN+rVV10": 6.3, "rev-vdW-DF2": 6.5, "RPBE": 7.1}, "spread_in_decades": 0.2}, {"celsius": 600, "log10_per_second": {"r²SCAN+rVV10": 8.9, "rev-vdW-DF2": 9.0, "RPBE": 9.4}, "spread_in_decades": 0.1}]}, {"of": "Backwards from the path's end over the saddle.", "rates": [{"celsius": 25, "log10_per_second": {"r²SCAN+rVV10": 3.0, "rev-vdW-DF2": 4.0, "RPBE": 4.9}, "spread_in_decades": 1.0}, {"celsius": 250, "log10_per_second": {"r²SCAN+rVV10": 7.4, "rev-vdW-DF2": 7.9, "RPBE": 8.5}, "spread_in_decades": 0.5}, {"celsius": 600, "log10_per_second": {"r²SCAN+rVV10": 9.7, "rev-vdW-DF2": 10.0, "RPBE": 10.3}, "spread_in_decades": 0.3}]}]}, "notes": ["A separate search found no form of the adsorbed product that lies more than 0.05 eV below the path's end in r²SCAN+rVV10.", "In rev-vdW-DF2 the atoms' moments differ much from r²SCAN+rVV10's in the surface before the step, the saddle, the path's end and the surface after the step.", "In RPBE the atoms' moments differ much from r²SCAN+rVV10's in the surface before the step, the saddle, the path's end and the surface after the step."], "states": {"about": "All of these are r²SCAN+rVV10's, unless a key names another method. An atom's number is its place in the cell, and a bonded neighbour is any atom within about 1.3 times the sum of the covalent radii, which at a saddle can be a mere contact. Energies count from the surface before the step, with any arriving gas far away. An imaginary wavenumber is from DFT's curvature along a direction that the optimiser's model gave, so its size is a lower limit. Atoms' moments are Hirshfeld's. Where a molecule has no bound empty level, its LUMO is a state of its box. A d band's centre is taken from 10 eV below the Fermi level to 5 eV above. The dipole is the whole cell's, and is positive where its positive end is on top.", "in_order": [{"state": "the surface before the step", "is": "a minimum", "energy_eV": 0.0, "lengths_Å": {"Ru65–O69": 4.31}, "bonded_neighbours_Å": {"Ru65": "O66 2.03, O67 2.07, O68 2.18, Ru62 2.50, Ru49 2.53, Ru63 2.55, Ru55 2.55", "O69": "Ru61 1.98, Ru59 1.99, Ru53 2.05"}, "bader_charges_e": {"Ru65": 0.78, "O69": -0.9}, "moments_muB": {"cell": -0.3, "Ru65": 0.39, "O69": 0.0}, "work_function_eV": 5.31, "d_band_centres_from_the_fermi_level_eV": {"Ru65": -1.6}, "cell's_moment_by_method_muB": {"r²SCAN+rVV10": 0.3, "rev-vdW-DF2": 0.0, "RPBE": 0.0}, "dipole_e_Å": -0.22}, {"state": "the path's start", "is": "a minimum", "energy_eV": 0.35, "lengths_Å": {"Ru65–O69": 3.7}, "other_bonds_since_the_reactants": "Ru52–O69, Ru57–O69, Ru61–O66 and Ru63–O69 formed, and Ru53–O69, Ru57–O66, Ru59–O69 and Ru61–O69 parted"}, {"state": "the saddle", "is": "a saddle", "energy_eV": 0.68, "lengths_Å": {"Ru65–O69": 3.14}, "imaginary_wavenumber_per_cm": 176, "bonded_neighbours_Å": {"Ru65": "O66 2.01, O67 2.08, O68 2.09, Ru62 2.49, Ru55 2.52, Ru63 2.59, Ru49 2.61", "O69": "Ru57 1.85, Ru63 2.00"}, "bader_charges_e": {"Ru65": 0.87, "O69": -0.85}, "moments_muB": {"cell": 1.0, "Ru65": 0.69, "O69": 0.0}, "work_function_eV": 5.37, "dipole_e_Å": -0.26, "other_bonds_since_the_reactants": "Ru57–O69, Ru61–O66 and Ru63–O69 formed, and Ru53–O69, Ru57–O66, Ru59–O69 and Ru61–O69 parted"}, {"state": "the path's end", "is": "a minimum", "energy_eV": 0.08, "lengths_Å": {"Ru65–O69": 2.07}, "bonded_neighbours_Å": {"Ru65": "O68 2.07, O66 2.07, O69 2.07, O67 2.07, Ru63 2.53, Ru62 2.53, Ru55 2.57, Ru49 2.57", "O69": "Ru57 2.01, Ru63 2.05, Ru65 2.07"}, "bader_charges_e": {"Ru65": 1.04, "O69": -0.91}, "moments_muB": {"cell": -0.42, "Ru65": 0.01, "O69": -0.01}, "work_function_eV": 5.45, "dipole_e_Å": -0.3, "other_bonds_since_the_reactants": "Ru57–O69, Ru61–O66 and Ru63–O69 formed, and Ru53–O69, Ru57–O66, Ru59–O69 and Ru61–O69 parted"}, {"state": "the surface after the step", "is": "a minimum", "moments_muB": {"cell": 0.01}, "work_function_eV": 4.86, "cell's_moment_by_method_muB": {"r²SCAN+rVV10": 0.0, "rev-vdW-DF2": 0.0, "RPBE": 0.0}, "dipole_e_Å": 0.01}, {"state": "the leaving gas", "is": "a molecule of RuO₄", "lengths_Å": {"Ru65–O69": 1.68}, "bonded_neighbours_Å": {"Ru65": "O66 1.68, O67 1.68, O69 1.68, O68 1.68", "O69": "Ru65 1.68"}, "bader_charges_e": {"Ru65": 2.43, "O69": -0.61}, "homo_lumo_gap_eV": {"r²SCAN+rVV10": 3.5}}]}, "structures": {"about": "Positions in Å of the reacting groups and the atoms that hold them, with the vacuum along +z. The minima and saddles are r²SCAN+rVV10's. The slab is periodic in its plane, so two bonded atoms may be printed a cell apart.", "the path's start": "Ru49 4.03 5.33 12.97; Ru52 4.06 9.58 13.03; Ru55 1.36 5.30 12.92; Ru57 5.39 7.44 13.74; Ru60 -0.02 3.26 13.83; Ru61 0.03 7.38 13.83; Ru62 2.71 3.16 13.79; Ru63 2.74 7.44 13.79; Ru64 5.34 3.25 13.82; Ru65 2.59 5.25 15.13; O66 1.39 6.86 15.24; O67 1.27 3.61 15.24; O68 3.99 3.70 15.26; O69 4.14 8.58 14.78", "the saddle": "Ru49 4.03 5.33 12.98; Ru52 4.05 9.59 13.02; Ru55 1.37 5.31 12.92; Ru57 5.49 7.45 13.81; Ru60 -0.01 3.24 13.81; Ru61 0.07 7.39 13.80; Ru62 2.70 3.14 13.78; Ru63 2.65 7.45 13.81; Ru64 5.34 3.25 13.82; Ru65 2.56 5.22 15.14; O66 1.36 6.83 15.29; O67 1.27 3.60 15.23; O68 3.99 3.70 15.25; O69 4.17 7.92 15.03", "the path's end": "Ru49 4.02 5.32 12.92; Ru52 4.07 9.61 13.01; Ru55 1.37 5.31 12.92; Ru57 5.38 7.37 13.81; Ru60 0.02 3.26 13.81; Ru61 0.02 7.37 13.81; Ru62 2.70 3.17 13.80; Ru63 2.70 7.46 13.80; Ru64 5.38 3.26 13.81; Ru65 2.70 5.31 15.13; O66 1.35 6.88 15.23; O67 1.35 3.75 15.23; O68 4.04 3.75 15.23; O69 4.04 6.88 15.23"}, "notes_on_the_results": {"doubts": ["In r²SCAN+rVV10 this slab is slightly lower with weak magnetic moments, which are probably an artefact of the functional.", "The program warned of the electronic state or energy of the path's start (unconfirmed state).", "The program warned of the electronic state or energy of the path's end (unconfirmed state)."]}, "run_times": ["search for an adatom's site with the learned potential PET-MAD and D3(BJ), 2 runs (69 atoms): 423 to 1,061 s each on 16 vCPUs (AMD EPYC).", "r²SCAN+rVV10 relaxation, with the learned potential PET-MAD choosing the steps, 11 runs (64 to 69 atoms): 209 to 1,827 s each on 16 vCPUs (AMD EPYC, AMD EPYC 9755, Intel Xeon, Intel Xeon 6975P-C).", "r²SCAN+rVV10 single point, with a search for lower electronic states, 17 runs (64 to 69 atoms): 1,698 to 11,195 s each on 16 vCPUs (AMD EPYC, AMD EPYC 9755, Intel Xeon, Intel Xeon 6975P-C).", "r²SCAN+rVV10 relaxations of a molecule in the DFT code, from several shapes and spins (5 atoms): 162 s on 8 vCPUs (AMD EPYC).", "search for the step's paths with the learned potential PET-MAD and D3(BJ) (69 atoms): 1,084 s on 16 vCPUs (AMD EPYC).", "starts for a second search with the learned potential PET-MAD and D3(BJ) (69 atoms): 267 s on 8 vCPUs (AMD EPYC).", "searches for saddles and their ends with a learned potential, and not DFT, 6 runs (69 atoms): 22 to 101 s each on one shared H100.", "single points on a second search's paths with the learned potential PET-MAD and D3(BJ) (69 atoms): 59 s on 4 vCPUs (Intel Xeon).", "r²SCAN+rVV10 search for saddles and their ends in the DFT code, with the learned potential PET-MAD choosing the steps, 2 runs (69 atoms): 3,604 to 9,023 s each on 16 vCPUs (AMD EPYC, Intel Xeon).", "r²SCAN+rVV10 relaxation of a molecule in the DFT code, with the learned potential PET-MAD choosing the steps, 2 runs (5 atoms): 20 to 33 s each on 8 vCPUs (AMD EPYC).", "r²SCAN+rVV10 single point of a molecule in the DFT code, with a search for lower electronic states, 2 runs (5 atoms): 28 to 46 s each on 8 vCPUs (AMD EPYC).", "rev-vdW-DF2 single point of a molecule in the DFT code, with a search for lower electronic states (5 atoms): 18 s on 8 vCPUs (AMD EPYC 9755).", "RPBE single point of a molecule in the DFT code, with a search for lower electronic states (5 atoms): 8 s on 8 vCPUs (AMD EPYC 9755).", "rev-vdW-DF2 single point, with a search for lower electronic states, 2 runs (69 atoms): 414 to 449 s each on 16 vCPUs (Intel Xeon 6975P-C).", "RPBE single point, with a search for lower electronic states, 2 runs (69 atoms): 460 to 501 s each on 16 vCPUs (AMD EPYC 9755, Intel Xeon 6975P-C).", "rev-vdW-DF2 single points on 3 structures in the DFT code, with a search for lower electronic states, 2 runs (69 atoms): 1,153 to 1,602 s each on 16 vCPUs (Intel Xeon 6975P-C).", "RPBE single points on 3 structures in the DFT code, with a search for lower electronic states, 2 runs (69 atoms): 1,484 to 1,507 s each on 16 vCPUs (Intel Xeon 6975P-C).", "r²SCAN+rVV10 force constants by finite differences in the DFT code, 7 runs (64 to 69 atoms): 2,914 to 10,679 s each on 16 vCPUs (AMD EPYC 9755, Intel Xeon 6975P-C, Intel Xeon Platinum 8259CL).", "r²SCAN+rVV10 force constants by finite differences in the DFT code (5 atoms): 157 s on 8 vCPUs (AMD EPYC 9755).", "search for paths from an adatom's other sides with the learned potential PET-MAD and D3(BJ) (69 atoms): 627 s on 16 vCPUs (Intel Xeon).", "relaxations with a learned potential, and not DFT (69 atoms): 1 s on one shared H100.", "r²SCAN+rVV10 rough relaxation of a proposed saddle across its mode in the DFT code, with the learned potential PET-MAD choosing the steps, 4 runs (69 atoms): 538 to 1,070 s each on 16 vCPUs (AMD EPYC, Intel Xeon).", "r²SCAN+rVV10 rough relaxation of a proposed minimum in the DFT code, with the learned potential PET-MAD choosing the steps, 3 runs (69 atoms): 619 to 1,022 s each on 16 vCPUs (AMD EPYC, Intel Xeon)."]}